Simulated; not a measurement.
{"formula": "Mg2V2O7", "space_group": "P2_1/c", "property": "point defect", "of": {"defect": "F on O's site", "site": ["O", "4e", 0.3226, 0.6278, 0.652]}, "method": {"name": "r²SCAN supercell at one k-point, searched from several starting structures in PBEsol, corrected for its size, and set against HSE06's band edges", "program": "VASP 6.6.1, with our DFT code for the band edges and the permittivity, and pydefect 0.10.1 for the correction"}, "notes": ["Charges from +1 to −1 were calculated, in a supercell of 88 atoms whose images lie 10.5 Å apart. There, at one mean-value k-point, away from Γ, VASP relaxed eleven defect structures with PBEsol, and then, with r²SCAN, the best at each charge that the defect held. A relaxation stops, often at its first step in the second functional, once it is predicted to gain under 4 meV more in the first or 8 meV in the second, and that gain is counted. One that runs out of steps may have up to 50 meV left. The size correction (after Kumagai and Oba) uses a static permittivity of 7.2 to 9.2 by axis. Of three sites it is on the one that is lowest at a charge of +1, by 0.19 and 0.28 eV in PBEsol. Its other charges were started only there, and on another site its levels may differ. Of the seven sites that O has, only three were calculated.", "Only the nearest neighbours are listed, so longer bonds may be left out. In such a compound of V, HSE06's gap may be too wide as well as too narrow, and the levels' depths err with it. The edges' error also passes into the formation energies of charged states, and of those with a shallow or localised carrier.", "The remaining notes are on the crystal's structure and ground state.", "In our tests on thirteen oxides of pentavalent V, the gap in r²SCAN was from 13% narrower than the measured one to 30% wider, and more often wider."], "caution": "Some of these results are doubtful; see the notes after them.", "structure": {"cell": {"a": 6.602, "b": 8.388, "c": 9.457, "beta": 100.71}, "sites": [["Mg", "4e", 0.1469, 0.1215, 0.4637], ["Mg", "4e", 0.3077, 0.1105, 0.1811], ["V", "4e", 0.1931, 0.02, 0.8143], ["V", "4e", 0.3595, 0.7419, 0.0308], ["O", "4e", 0.0288, 0.0781, 0.2472], ["O", "4e", 0.149, 0.6216, 0.9956], ["O", "4e", 0.1718, 0.1309, 0.9598], ["O", "4e", 0.2519, 0.1406, 0.6845], ["O", "4e", 0.3226, 0.6278, 0.652], ["O", "4e", 0.3917, 0.6297, 0.3767], ["O", "4e", 0.4295, 0.1307, 0.399]], "relaxed_in": "r²SCAN", "starting_structure": "a measured one from the Crystallography Open Database"}, "values": {"host_band_gap_eV": 4.78, "stable_charges": [1, 0], "further_charges_may_be_stable": true, "transition_levels": [{"charges": "+1/0", "above_valence_band_eV": 2.74, "below_conduction_band_eV": 2.05}], "formation_energy_with_fermi_level_at_valence_band_top_eV": {"+1": -2.0, "0": 0.74}, "formation_energy_with_fermi_level_in_mid_gap_eV": 0.4, "growth_for_these_energies": {"favours_the_defect": "most", "chemical_potentials_from_elements_at_0_K_eV": {"F": -3.69, "O": -2.17}, "in_equilibrium_with": ["solid Mg₃V₂O₈ from the Materials Project", "solid MgF₂ from the Materials Project", "solid V₆O₁₁ from the Materials Project"]}, "unpaired_electrons": {"+1": 0, "0": 1}, "capture_of_a_carrier": {"charge_before": 0, "captures": "hole", "zero_phonon_line_eV": 2.74, "relaxation_energy_eV": 1.04, "mean_phonon_energy_meV": 80, "huang_rhys_factor": 13.1, "classical_barrier_to_nonradiative_capture_eV": 0.69, "emission_peak_if_radiative_eV": 1.69, "emission_width_at_300_K_eV": 0.71}}, "ground_state": {"method": "r²SCAN", "program": "our DFT code", "energy_above_hull_meV_per_atom": 0, "magnetic_order": "none"}, "notes_on_the_results": {"notes": ["Aligned by the mean electrostatic potential, HSE06's valence-band top lies 0.71 eV below r²SCAN's, and its conduction-band bottom 0.55 eV above r²SCAN's, whose gap is 3.52 eV with the supercell's settings. Unless it is said below, a deep level stays put while those edges move, so its depth changes by that edge's shift.", "At a charge of +1, it has 1 V at 1.79 Å and 1 Mg at 2.05 Å, where O had 1 V at 1.64 Å and 1 Mg at 2.02 Å. At a charge of 0, with one unpaired electron and 85% of the atoms' spin on one V, it has 1 V at 1.87 Å and 1 Mg at 1.97 Å, where O had 1 V at 1.64 Å and 1 Mg at 2.02 Å. At a charge of −1, it has 1 V at 1.88 Å and 1 Mg at 1.97 Å, where O had 1 V at 1.64 Å and 1 Mg at 2.02 Å.", "At a charge of 0 the defect can capture a hole from the valence-band top, which frees 2.74 eV. The atoms then move, by 1.6 amu^½ Å in mass-weighted distance, and give 1.04 eV to phonons, so the emission peaks at 1.69 eV. Of that relaxation, 0.29 eV is the correction for the cell's size, mostly for the ions' polarisation beyond it. The motion and its forces are only those within the cell. By the forces that set off that motion, the phonons' mean energy is 80 meV, and so the Huang–Rhys factor is 13. That makes the band 0.68 eV wide at half its height in the cold, and 0.71 eV at 300 K. The two states' parabolas cross 0.69 eV up, which is the classical barrier to capture without light. Any error in HSE06's gap passes into these energies. Stiff modes rule the phonons' mean energy, so the Huang–Rhys factor is a lower bound. The hole is taken from its band's edge, though by this method it first traps itself in this crystal, by 0.53 eV, which would lower the zero-phonon line by as much. In our tests in GaN, this method's emission peaks were 0.15 to 0.9 eV too low.", "At a charge of −1, but for the move of the conduction-band bottom to HSE06's, electrons are bound hardly more deeply than in the perfect crystal, if at all, and may lie on the host. So that charge isn't counted. Whether a charge more negative than 0 is stable isn't known, since that turns on an energy that this method can't give.", "These numbers aren't settled, and are only for information. With the Fermi level at the valence-band top, the formation energy came out at 5.51 eV at a charge of −1. Counted from the valence-band top, the runs put the level (0/−1) at 4.78 eV.", "F₂ and O₂ are taken as no richer than at 1000 K and 1 bar, and all else is at 0 K. With the Fermi level less than 2.00 eV above the valence-band top its energy is below zero, so it would form until it had pushed the Fermi level back."], "on_the_method": {"known_error": "Twenty donors' levels were 0.15 eV from measured ones on average, but the seven deeper than 0.1 eV were 0.4 off and the worst 1.4; formation energies were 0.5 eV off for Schottky and Frenkel pairs, nearly all in halides, and a like calculation of neutral oxygen vacancies was 0.8 eV off."}}, "run_times": {"this_property": ["Our DFT code, r²SCAN single point (44 atoms, 24 k-points): 8 s on 16 vCPUs (AMD EPYC).", "Our DFT code, HSE06 single point with band energies (44 atoms, 12 k-points, bands at 3 k-points): 3.8 min on 16 vCPUs (AMD EPYC).", "Our DFT code, r²SCAN single point with band energies (44 atoms, 36 k-points, bands at 4 k-points): 12 s on 16 vCPUs (AMD EPYC).", "Our DFT code, r²SCAN DFPT Γ-point phonons, permittivity and Born charges with their ground state (44 atoms, 24 k-points, further k-points of its own for the field's response): 3.5 min on 16 vCPUs (AMD EPYC).", "pydefect, finite-size charge corrections, 13 runs: 2 to 3 s each on 4 vCPUs (AMD EPYC), summing to 34 s.", "Its runs, timed or not, include those on the perfect crystal, and any on an element, but not those behind its hull of competing phases."]}}